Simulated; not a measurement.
{"formula": "KTaTeO6", "space_group": "P-31c", "property": "effective masses", "method": {"name": "r²SCAN without spin–orbit coupling or phonons, as the bare bands' conductivity masses, averaged over each edge's carriers at 300 K", "program": "The DFT code and BoltzTraP2 26.3.1", "known_error": "We have no test on bands as narrow as its holes', whose masses depend strongly on the functional, and whose real carriers often hop as small polarons, while in our tests the electrons' masses of 12 semiconductors were 8% off HSE06's."}, "notes": ["A carrier's mass is the harmonic mean over directions.", "The distance to the next band is the least at one k-point, among the states within 0.1 eV of the edge.", "Values are capped at 50 mₑ. A heavier mass is only rough, and the interpolation's noise can make it far too light.", "The remaining notes are on the crystal's structure and ground state.", "In a wide-gap oxide of Ti, V, Nb, Ta, Mo or W, the gap in r²SCAN is typically 0 to 15% below the measured edge of absorption, by our tests."], "values": {"electron_mass_mₑ": 0.79, "electron_masses_by_direction_mₑ": {"in the ab plane": 0.53, "along c": "over 50"}, "electron_density_of_states_mass_mₑ": 2.3, "effective_density_of_conduction_states_at_300_K_per_cm3": 8.8e+19, "conduction_bottom_at": "Γ", "distance_to_the_next_conduction_band_eV": 0.0, "hole_mass_mₑ": 8.2, "hole_masses_by_direction_mₑ": {"in the ab plane": 6.5, "along c": 18}, "hole_density_of_states_mass_mₑ": 11, "effective_density_of_valence_states_at_300_K_per_cm3": 9.6e+20, "valence_top_at": "M", "distance_to_the_next_valence_band_eV": 0.0}, "structure": {"cell": {"a": 5.299, "c": 11.757}, "sites": [["K", "2b", 0, 0, 0], ["Ta", "2c", "1/3", "2/3", 0.25], ["Te", "2d", "2/3", "1/3", 0.25], ["O", "12i", 0.0088, 0.395, 0.6573]], "relaxed_in": "r²SCAN", "starting_structure": "a calculated one from the Alexandria database"}, "ground_state": {"method": "r²SCAN", "program": "dft", "energy_above_hull_meV_per_atom": 62, "magnetic_order": "none"}, "notes_on_the_results": {"notes": ["Electrons, whose edge lies at Γ: 0.53 mₑ in the ab plane and 770 along c, with a harmonic mean of 0.79. Their density-of-states mass, with all bands and valleys, is 2.31 mₑ. Two bands meet at the edge, to within 5 meV.", "The remaining notes are on the crystal's structure and ground state.", "The crystal lies 62 meV per atom above another structure of this formula, one built by analogy with a form of KTaWO₆, in space group Ima2."]}, "run_times": {"this_property": ["r²SCAN single point with band energies (18 atoms, 48 k-points, bands at 35 k-points): 15 s on 4 vCPUs (Intel Xeon).", "r²SCAN single point with band energies, 4 runs (18 atoms, 48 k-points): from 15 s (bands at 58 k-points) to 34 s (bands at 320 k-points) on 16 vCPUs, summing to 87 s.", "BoltzTraP2, band interpolation and Boltzmann transport (18 atoms, 8 bands, 156 irreducible k-points): 7 s on 4 vCPUs (AMD EPYC).", "Together these used 25 vCPU-minutes."]}}